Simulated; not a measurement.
{"subject": "Diffusion of one Pt adatom on monolayer MoSe₂", "series": ["Adatoms on monolayer MoSe₂, in which the adatom changes", "Pt adatoms on free-standing monolayers, in which the monolayer changes"], "substrate": "The cell has Mo₁₆Se₃₂ and one adatom, in 13.22 × 13.22 Å at 60°, and is 18.8 Å high. The sheet is free-standing, with no atom held, and its unstrained r²SCAN+rVV10 lattice constant is 3.304 Å. The clean slab was relaxed in each semilocal method, also from one random shake, which found nothing lower by over 0.02 eV.", "method": {"r²SCAN+rVV10": "Plane-wave PAW in the DFT code, with a cutoff of 570 eV (the middle of a smooth one), 2 × 2 k-points centred on Γ, Gaussian smearing of 0.01 eV extrapolated to zero, and a dipole correction. Spin is collinear, with a free moment. Each site and saddle is converged to 0.03 eV/Å on DFT's own forces, and each saddle's DFT curvature along its path is negative or nearly zero, unless a doubt says otherwise. Forces had an SCF tolerance of 1e-6 eV an atom, which is looser than the default. Each energy had the default, and the program's search for lower electronic states.", "rev-vdW-DF2": "Converged in the same way at its own lattice constant (-0.0%), with a cutoff of 420 eV. Its points began at r²SCAN+rVV10's, and it had no search of its own for other sites or paths.", "PBEsol": "Converged in the same way at its own lattice constant (-1.1%), with a cutoff of 420 eV. Its points began at r²SCAN+rVV10's, and it had no search of its own for other sites or paths.", "HSE06+D3(BJ)": "Single points on r²SCAN+rVV10's structures, at 420 eV, with the search for lower electronic states. D3 has its published weights, under which its coefficients can jump along a path, so the barriers are HSE06's without it. Only each route's highest saddle was repeated.", "search": "The learned potential PET-MAD-S v1.6.0, corrected to this case's 15 r²SCAN+rVV10 points, proposed the structures. From 7 unlike places it found 3 sites and traced 3 paths between sites. Exchange with the surface's atoms isn't covered. Every energy here is DFT's, but which sites a saddle joins, and the stability of each point in other directions, rest on that corrected potential.", "left_out": "The energies have no zero-point or thermal part, and no spin–orbit coupling. The cell is neutral, and the surface has no defects but those named."}, "known_errors": ["Against 87 measured barriers on flat faces, mostly of metals, r²SCAN+rVV10's median error is 26% (0.08 eV), more often too high than too low, which misses our mark of 20%. Between cases that share an adatom or a substrate and differ by over 0.1 eV, it has the right order in 169 of 186 pairs, with a mean error of 47% of the mean difference. The measurements have errors too, and those of different laboratories sometimes differ severalfold. Only 9 of them aren't on metals (Ge(001), Si(001), TiO2(110), graphene), and there the median error is 31% (0.09 eV), or 26% in PBEsol.", "Against 26 measured adsorption energies of metal atoms, nearly all on metals, r²SCAN+rVV10's median error is 26% (0.53 eV; always guessing the measured median gives 15%), and it binds too strongly in 21. That misses our mark of 10%.", "A harder search from other starts, begun on another potential, was made for 10 random cases of this sort. It changed 1 of 8 barriers by over 0.03 eV (+0.03 eV), and 1 more had a value in only one of the searches. Rearranged structures are only met by chance, and it met one over 0.1 eV below the usual search's lowest in none of those cases. In one its lowest site was 0.4 eV (15%) higher.", "In 5 random cases on sheets, a wider cell changed barriers by a mean of 0.01 eV (2% of their mean size) and at most 0.02 eV, and adsorption energies by a mean of 0.03 eV (1% of their mean size) and at most 0.08 eV. In 1 case the larger cell gave no barrier."], "meanings": "An adsorption energy is from the clean slab and the free atom, and is negative where the atom binds. A barrier for hopping is the highest saddle on the lowest route that was found from the adatom's lowest site to a copy of it, less that site's energy. A structure counts as rearranged, and not as a site, if an atom of the slab has left its place, or if the adatom lies over 2 Å below where it would touch the slab from above (by covalent radii).", "energies_eV": {"barrier for hopping, in the easiest direction": {"r²SCAN+rVV10": 0.676, "rev-vdW-DF2": 0.574, "PBEsol": 0.695, "HSE06": 0.636}, "adsorption energy": {"r²SCAN+rVV10": -2.97, "rev-vdW-DF2": -2.939, "PBEsol": -3.432, "HSE06+D3(BJ)": -2.949}}, "agreement_between_methods": ["The barrier for hopping spans 0.121 eV among these 4 methods, or 19% of their mean size.", "The adsorption energy spans 0.493 eV among these 4 methods, or 16% of their mean size.", "They agree on the sign of each energy that more than one of them gives."], "rates_per_second": {"about": "At 25, 100, 250 and 400 °C, for crossing one copy of that saddle from the site that its barrier counts from, by transition-state theory with no tunnelling or recrossing. Every method takes r²SCAN+rVV10's prefactors, which treat the adatom alone, on a held slab, as a quantum harmonic oscillator. The prefactors haven't been checked against measurements, and an error of 0.1 eV in a barrier changes a rate 49-fold at 25 °C and 5.6-fold at 400 °C.", "hopping, in the easiest direction": {"prefactor": "4.9e12, 4.9e12, 4.8e12, 4.8e12 (from vibrations of 3.0, 3.0 and 3.8 THz at the site, and 2.1 and 3.3 THz across the saddle)", "r²SCAN+rVV10": "1.8e1, 3.6e3, 1.5e6, 4.2e7", "rev-vdW-DF2": "9.7e2, 8.6e4, 1.4e7, 2.4e8", "PBEsol": "8.7e0, 2.0e3, 9.8e5, 3.0e7", "HSE06": "8.7e1, 1.3e4, 3.6e6, 8.4e7", "fastest_over_slowest": "1.1e2, 43, 15, 8.1"}}, "routes_in_r²SCAN+rVV10": {"barrier for hopping, in the easiest direction": "Routes of this height span the whole plane. On the corrected potential one of them has 2 moves, of 1.9 and 1.9 Å, and advances by (-3.3, 0.0) Å."}, "sites_and_saddles_in_r²SCAN+rVV10": {"lowest site": {"place": "the site above Mo", "nearest_neighbours_A": "3 Se at 2.39, 1 Mo at 2.76", "height_over_the_clean_slab's_outermost_atom_A": 1.22, "most_displaced_atom_of_the_slab": "Se, by 0.22 Å", "adatom's_Bader_charge_e": -0.13, "adatom's_Hirshfeld_moment_muB": 0.0, "highest_filled_and_lowest_empty_level_at_the_sampled_k_points_from_the_vacuum_eV": {"r²SCAN+rVV10": [-5.43, -3.89], "HSE06+D3(BJ)": [-5.64, -3.57]}, "atoms_around_the_adatom_A": "Pt 0.00 0.00 0.00; Se -1.82 1.05 -1.13; Se 0.00 -2.10 -1.13; Se 1.82 1.05 -1.13; Mo 0.00 0.00 -2.76; Se -3.32 -1.92 -1.22; Se 0.00 3.83 -1.22; Se 3.32 -1.92 -1.22"}, "saddle of the hop": {"energy_over_the_lowest_site_eV": 0.676, "place": "0.3 Å from a hexagon's centre", "nearest_neighbours_A": "2 Se at 2.39, 1 Se at 2.73", "height_over_the_clean_slab's_outermost_atom_A": 1.62, "most_displaced_atom_of_the_slab": "Mo, by 0.03 Å", "adatom's_Bader_charge_e": -0.08, "adatom's_Hirshfeld_moment_muB": 0.0, "highest_filled_and_lowest_empty_level_at_the_sampled_k_points_from_the_vacuum_eV": {"r²SCAN+rVV10": [-5.24, -4.27], "HSE06+D3(BJ)": [-5.47, -3.98]}, "adatom's_rough_share_of_the_motion_along_the_path": 0.94, "atoms_around_the_adatom_A": "Pt 0.00 0.00 0.00; Se 1.36 -1.14 -1.60; Se -0.31 1.75 -1.60; Se -1.93 -1.11 -1.59; Mo 1.37 0.79 -3.27; Se 3.01 1.74 -1.61; Mo -1.95 0.79 -3.27; Mo -0.29 -2.08 -3.27"}, "other site 1": {"energy_over_the_lowest_site_eV": 0.655, "place": "a hexagon's centre", "nearest_neighbours_A": "3 Se at 2.45", "height_over_the_clean_slab's_outermost_atom_A": 1.56, "most_displaced_atom_of_the_slab": "Se, by 0.04 Å", "adatom's_Bader_charge_e": -0.06, "adatom's_Hirshfeld_moment_muB": 0.0, "highest_filled_and_lowest_empty_level_at_the_sampled_k_points_from_the_vacuum_eV": {"r²SCAN+rVV10": [-5.31, -4.3]}, "atoms_around_the_adatom_A": "Pt 0.00 0.00 0.00; Se 0.00 1.92 -1.52; Se 1.66 -0.96 -1.53; Se -1.67 -0.96 -1.52; Mo 1.66 0.96 -3.20; Mo -1.66 0.96 -3.20; Mo 0.00 -1.91 -3.20; Se 3.30 1.91 -1.55; Se 0.00 -3.82 -1.55; Se -3.31 1.91 -1.55"}}, "clean_surface": {"band_edges_on_a_Γ_centred_3x3_mesh_from_the_vacuum_eV": {"r²SCAN+rVV10": [-5.58, -4.01], "HSE06+D3(BJ)": [-5.72, -3.81]}, "the_same_at_the_k_points_of_the_adatom's_runs,_which_can_miss_the_edges": {"r²SCAN+rVV10": [-5.69, -3.86], "HSE06+D3(BJ)": [-5.86, -3.64]}}, "free_atom": {"moment_muB": {"r²SCAN+rVV10": 2.0, "rev-vdW-DF2": 2.0, "PBEsol": 2.0, "HSE06+D3(BJ)": 2.0}, "has_fractional_occupations_in": ["rev-vdW-DF2", "PBEsol"]}, "run_times": ["r²SCAN+rVV10 scan of a sheet's lattice constant in the DFT code (3 atoms): 17 s on 8 vCPUs (AMD EPYC).", "r²SCAN+rVV10 relaxation of a clean slab (48 atoms): 177 s on 16 vCPUs (AMD EPYC).", "search for sites and paths on the learned potential PET-MAD-S v1.6.0 (49 atoms): 69 s on 8 vCPUs (AMD EPYC).", "r²SCAN+rVV10 single points that steer the search in the DFT code, 4 runs (49 atoms): 12 to 24 s each on one H100.", "search for sites and paths on the learned potential PET-MAD-S v1.6.0, corrected to the DFT points so far, 3 runs (49 atoms): 67 to 113 s each on 8 vCPUs (AMD EPYC, Intel Xeon).", "r²SCAN+rVV10 points that settle a minimum, and its search for lower states, in the DFT code, 2 runs (49 atoms): 36 to 41 s each on one H100.", "r²SCAN+rVV10 points that settle a saddle, and its search for lower states, in the DFT code (49 atoms): 46 s on one H100.", "r²SCAN+rVV10 single point of a clean slab, with the search for lower states, in the DFT code (48 atoms): 445 s on 16 vCPUs (Intel Xeon 6975P-C).", "r²SCAN+rVV10 states of a free atom in the DFT code (1 atoms): 323 s on 8 vCPUs (AMD EPYC).", "r²SCAN+rVV10 single point of a clean slab, for its band edges, in the DFT code (48 atoms): 9 s on one H200.", "r²SCAN+rVV10 single points for the adatom's vibrations in the DFT code, 2 runs (49 atoms): 18 to 19 s each on one H100.", "rev-vdW-DF2 scan of a sheet's lattice constant in the DFT code (3 atoms): 22 s on 8 vCPUs (AMD EPYC).", "rev-vdW-DF2 relaxation of a clean slab, 2 runs (48 atoms): 13 to 74 s each on 16 vCPUs (AMD EPYC).", "rev-vdW-DF2 single point of a clean slab, with the search for lower states, in the DFT code (48 atoms): 49 s on 16 vCPUs (AMD EPYC).", "rev-vdW-DF2 states of a free atom in the DFT code (1 atoms): 41 s on 8 vCPUs (AMD EPYC).", "rev-vdW-DF2 points that settle a minimum, and its search for lower states, in the DFT code (49 atoms): 23 s on one H100.", "rev-vdW-DF2 points that settle a saddle, and its search for lower states, in the DFT code (49 atoms): 31 s on one H100.", "PBEsol scan of a sheet's lattice constant in the DFT code (3 atoms): 14 s on 8 vCPUs (AMD EPYC).", "PBEsol relaxation of a clean slab, 2 runs (48 atoms): 9 to 67 s each on 16 vCPUs (AMD EPYC).", "PBEsol single point of a clean slab, with the search for lower states, in the DFT code (48 atoms): 39 s on 16 vCPUs (AMD EPYC).", "PBEsol states of a free atom in the DFT code (1 atoms): 16 s on 8 vCPUs (AMD EPYC).", "PBEsol points that settle a minimum, and its search for lower states, in the DFT code (49 atoms): 24 s on one H100.", "PBEsol points that settle a saddle, and its search for lower states, in the DFT code (49 atoms): 33 s on one H100.", "HSE06+D3(BJ) single point of a clean slab, with the search for lower states, in the DFT code (48 atoms): 41 s on one H200.", "HSE06+D3(BJ) states of a free atom in the DFT code (1 atoms): 63 s on 8 vCPUs (AMD EPYC).", "HSE06+D3(BJ) single point of a clean slab, for its band edges, in the DFT code (48 atoms): 15 s on one H200.", "HSE06+D3(BJ) single points, with the search for lower states, in the DFT code (49 atoms): 57 s on one H100."]}